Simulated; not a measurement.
{"formula": "CaMn2Bi2", "space_group": "P2_1/m", "property": "magnetocrystalline anisotropy and orbital moments", "method": {"name": "r²SCAN with spin–orbit coupling, in the projected form, by second variation, without the spins' canting", "program": "dft", "known_error": "On insulators with first-row d³ or high-spin d⁵ ions in our tests, it missed the measured anisotropy by up to 0.35 meV per magnetic atom. On eight of those in the DFT code, second variation missed by up to 0.13 meV, which was half of that crystal's measured value, and gave the wrong sign for one with a tiny anisotropy. r²SCAN has no unique form for spins that can tilt. On 60 random magnets with small cells, in the DFT code but with older PAW data and coarser k-meshes, the spin–orbit part in its multicollinear form, which we trust less, differed from the projected form's by a median of 21%, and had the other sign for 6."}, "notes": ["With so heavy an element, second variation can be a third off a self-consistent result.", "None of the insulators with first-row d³ or high-spin d⁵ ions that we set against measurement had a measured anisotropy over 0.3 meV per magnetic atom. Where the calculated one was larger, PBE and r²SCAN have differed by as much as a factor of two or three.", "The anisotropy is for 0 K, and includes the dipolar energy. We haven't tested the orbital moments against measurements.", "The remaining notes are on the crystal's structure and ground state.", "Without spin–orbit coupling, the gap in r²SCAN of a compound of Pb, Bi or Po can be far wider than the real one, as it is in PbTe and Bi₂Te₃.", "With spin–orbit coupling a gap in r²SCAN is usually too narrow, so it needn't be nearer the real one than the gap without.", "r²SCAN can choose the wrong magnetic order, or give one to a crystal that really has none."], "values": {"anisotropy_constant_MJ_per_m3": 1.42, "anisotropy_energy_meV_per_magnetic_atom": 0.59, "easy_axis": "b", "hard_axis": "[403]", "direction_is_clear_of_the_known_error": true, "orbital_moments_μB": {"spins along b": {"Mn1": 0.045, "Mn2": 0.094, "Bi1": 0.005, "Bi2": -0.005}, "spins along [−0.80 0 1]": {"Mn1": 0.058, "Mn2": 0.062, "Bi1": 0.021, "Bi2": 0.028}}}, "structure": {"cell": {"a": 7.609, "b": 4.389, "c": 7.949, "beta": 93.73}, "sites": [["Ca", "2e", 0.0162, 0.25, 0.2475], ["Mn", "2e", 0.4961, 0.25, 0.1825], ["Mn", "2e", 0.6205, 0.25, 0.579], ["Bi", "2e", 0.2603, 0.25, 0.6115], ["Bi", "2e", 0.7373, 0.25, 0.9193]], "relaxed_in": "r²SCAN", "starting_structure": "a calculated one from the Open Quantum Materials Database"}, "ground_state": {"method": "r²SCAN", "program": "dft", "energy_above_hull_meV_per_atom": 33, "magnetic_order": "antiferromagnetic"}, "notes_on_the_results": {"notes": ["In the calculated order, spins are opposed in all of the Mn1–Mn2 pairs at 3.07 Å and in all of the Mn2–Mn2 pairs at 3.08 Å. An element's sites are numbered as they come in the structure. The real crystal's pattern can be another.", "Spin–orbit coupling is added to the collinear state by second variation. In r²SCAN the spin moments within atomic spheres are Mn1 ±4.36, Mn2 ±4.11 μB. Without spin–orbit coupling, and on a rough k-mesh, the gap is about 0.2 eV.", "The easiest direction is b. Spins along [−0.80 0 1] cost 0.59 meV per magnetic atom more, and along [403], the hardest, 1.54. The barrier between the first two is K = 1.42 MJ/m³, to within about 0.10 from the k-points and their smearing.", "In meV per magnetic atom, the energy along [−0.80 0 1] less that along b is made of +0.60 from spin–orbit coupling in second variation and −0.01 from the dipolar fields between the atoms (without a sample's shape). Half the change in each element's spin–orbit energy is Ca +0.00, Mn +0.08, Bi +0.49. That splits what two elements cause together equally between them, and would add up to the first part if second order were exact.", "Orbital moments are means over a site's atoms, projected on orthogonalised (Löwdin) atomic orbitals, in second variation, and positive where parallel to the atom's spin.", "The dipolar part is summed over the spin density of the run without spin–orbit coupling. It leaves out each atom's field on itself, taking an atom to be all the points that lie nearest to it.", "In its projected form, r²SCAN sees the spin density only along the direction that is being tested, so a tilt of the spins away from that direction has no exchange field. Symmetry lets the spins cant when they lie along some of these directions. The projected form leaves out the energy of that canting, which can exceed the whole anisotropy, and reverse its sign. Second variation in the multicollinear form, which includes canting but can also give an ion a false anisotropy, above all one of spin ½, would make the whole energy along [−0.80 0 1] less that along b +0.71 meV per magnetic atom, in place of +0.59.", "The finest k-mesh has 1,458 points, with a smearing of 0.05 eV. The directions are compared by their free energies at that smearing. The PAW data and the cutoff, of 528 eV, are the defaults of the DFT code.", "The remaining notes are on the crystal's structure and ground state.", "The crystal lies 33 meV per atom above another structure of this formula, one from the Materials Project in space group P-3m1."]}, "run_times": {"this_property": ["r²SCAN single point (10 atoms, 54 k-points, spin-polarised): 39 s on 4 vCPUs (Intel Xeon).", "NumPy and SciPy, dipolar sum over the spin density: 10 s on 4 vCPUs (Intel Xeon).", "r²SCAN single point with force-theorem magnetic anisotropy, continued from the converged state, 3 runs (10 atoms, 54 k-points, spin-polarised): from 6.4 min (432-point k-mesh for the non-self-consistent bands) to 15 min (1,458-point k-mesh for the non-self-consistent bands) on 4 vCPUs (Intel Xeon), summing to 28 min.", "Together these used 1.9 vCPU-hours."]}}